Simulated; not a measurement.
{"title": "Os dissolved in ZrB₂", "series": ["Guests in ZrB₂, between the sites", "Guests in ZrB₂, on the B site", "Guests in ZrB₂, on the Zr site", "Os in conducting borides, oxides and phosphides, between the sites", "Os in conducting borides, oxides and phosphides, on a metal's site", "Os in conducting borides, oxides and phosphides, on a non-metal's site"], "method": "Plane-wave PAW DFT in our DFT code, in a neutral periodic cell of the ideal crystal, of fixed size, at 0 K, with no zero-point energy or spin–orbit coupling. The learned potential PET-OMat-S 1.0 proposed starting structures, and gives none of the values. r²SCAN relaxed them with quicker settings: a 2×2×2 k-mesh, a smearing of 0.2 eV, coarser grids, larger cores for a host's late metals, and plane waves that fade out around 390 eV. r²SCAN's energies are single points at those structures, on a 5×5×5 mesh (interpolated from a coarser one) with that cutoff at 570 eV and a search for lower electronic and magnetic states, and are extrapolated from a smearing of 0.1 eV to none. PBEsol, RPBE and optB86b-vdW gave single points on the coarse mesh, with spin only where r²SCAN has moments and with those structures stretched to each one's own lattice, and take r²SCAN's correction for the mesh.", "definitions": "A solution energy is that of putting one guest atom in the crystal, and is positive where that costs energy. The guest comes from hexagonal close-packed Os. A removed host atom goes to a reservoir at either of two limits. Each is where the host meets that pure element (hexagonal close-packed Zr; α-rhombohedral B) or, if that comes first, where the other element's vacancies cost nothing. Each method has its own limits, which are named as in r²SCAN. These are outer bounds, which ignore antisites, the host's other compounds and any that the guest would form. A relaxation volume is by how much the defect would swell the crystal at a fixed shape (which the bulk modulus also assumes), from the cell's pressure. The strain energy is roughly what that swelling would take off the solution energy, and hasn't been taken off. A route's highest saddle includes the making of any vacancy, and so is its activation energy in equilibrium, along its easiest direction. Routes and sites that aren't listed aren't compared, and may be lower.", "known_errors": "These solution energies haven't been checked against measurements. Interstitials' barriers in compounds haven't been checked against measurements. In compounds, activation energies were on average 51% off the measured ones, and 9 of 10 were too high. That misses our mark for the values. In tests, a final mesh 1.6 times as dense moved 9 solution energies by 0.03 eV on average (0.9% of their size, and 0.06 eV at most). Cells of twice the size moved 15 solution energies by 0.05 eV on average (1.4% of their size, and 0.19 eV at most). VASP in our DFT code's place moved 9 solution energies by 0.01 eV on average (0.3% of their size, and 0.03 eV at most).", "doubts": ["Some of these results are doubtful; see the notes after them."], "host": {"name": "ZrB₂", "structure": "AlB₂ type", "space_group": "P6/mmm (191)", "r²SCAN lattice constants, Å": [3.168, 3.168, 3.551], "r²SCAN bulk modulus, GPa": 243, "supercell": "192 sites, at least 12.67 Å from their images", "formation energy, eV per atom": {"r²SCAN": -1.07, "PBEsol": -1.08, "RPBE": -1.0, "optB86b-vdW": -1.05}, "r²SCAN mean Bader charges, e": {"Zr": 1.65, "B": -0.83}, "r²SCAN chemical potentials, in eV from the pure elements'": {"Zr-rich": {"Zr": 0.0, "B": -1.6}, "B-rich": {"Zr": -3.2, "B": 0.0}}}, "sites": {"on the Zr site": {"solution energy, eV": {"against pure Zr": {"r²SCAN": 5.34, "PBEsol": 5.16, "RPBE": 4.96, "optB86b-vdW": 5.12}, "Zr-rich": {"r²SCAN": 5.34, "PBEsol": 5.16, "RPBE": 4.96, "optB86b-vdW": 5.12}, "B-rich": {"r²SCAN": 2.14, "PBEsol": 1.91, "RPBE": 1.97, "optB86b-vdW": 1.96}}, "agreement": "r²SCAN, PBEsol, RPBE and optB86b-vdW put its value against pure Zr from 4.96 to 5.34 eV, a spread of 7% of r²SCAN's value.", "in r²SCAN": {"guest's nearest atoms' distances, Å": {"B": [2.52, 2.53, 2.53, 2.53, 2.53, 2.53, 2.53, 2.53, 2.53, 2.53, 2.53, 2.53], "Zr": [3.15, 3.15, 3.15, 3.16, 3.16, 3.16]}, "guest's Bader charge, e": 0.08, "guest's Bader volume, Å³": 16.4, "guest's moment, μB": 0.0, "relaxation volume, Å³": -5.9, "those distances in the perfect crystal, Å": {"B": [2.55, 2.55, 2.55, 2.55, 2.55, 2.55, 2.55, 2.55, 2.55, 2.55, 2.55, 2.55], "Zr": [3.17, 3.17, 3.17, 3.17, 3.17, 3.17]}, "guest's distance from the site, Å": 0.0, "largest move of a host atom, Å": 0.04, "strain energy of the fixed cell, eV": 0.01, "atoms around the guest (x y z from it, Å)": "B 0.00 1.80 1.77; B 1.56 0.90 1.77; B -1.56 -0.90 1.77; B -1.56 0.90 1.77; B 0.00 -1.80 1.77; B 0.00 1.80 -1.78; B 1.56 -0.90 1.77; B -1.56 -0.90 -1.78; B -1.56 0.90 -1.78; B 1.56 0.90 -1.78; B 0.00 -1.80 -1.78; B 1.56 -0.90 -1.78; Zr 1.58 2.73 0.00; Zr -1.58 -2.73 0.00; Zr -1.58 2.73 0.00; Zr -3.16 0.00 0.00; Zr 3.16 0.00 0.00; Zr 1.58 -2.73 0.00"}}, "on the B site": {"solution energy, eV": {"against pure B": {"r²SCAN": 6.38, "PBEsol": 6.68, "RPBE": 6.26, "optB86b-vdW": 6.47}, "Zr-rich": {"r²SCAN": 4.78, "PBEsol": 5.06, "RPBE": 4.76, "optB86b-vdW": 4.89}, "B-rich": {"r²SCAN": 6.38, "PBEsol": 6.68, "RPBE": 6.26, "optB86b-vdW": 6.47}}, "agreement": "r²SCAN, PBEsol, RPBE and optB86b-vdW put its value against pure B from 6.26 to 6.68 eV, a spread of 7% of r²SCAN's value.", "in r²SCAN": {"guest's nearest atoms' distances, Å": {"B": [2.03, 2.04, 2.04]}, "guest's Bader charge, e": -1.5, "guest's Bader volume, Å³": 17.8, "guest's moment, μB": 0.0, "relaxation volume, Å³": 18.0, "those distances in the perfect crystal, Å": {"B": [1.83, 1.83, 1.83]}, "guest's distance from the site, Å": 0.01, "largest move of a host atom, Å": 0.21, "strain energy of the fixed cell, eV": 0.12, "atoms around the guest (x y z from it, Å)": "B -1.75 1.02 0.00; B 0.01 -2.04 0.00; B 1.77 1.01 0.00; Zr -1.62 -0.95 -1.85; Zr -1.62 -0.95 1.85; Zr 0.01 1.88 1.85; Zr 0.01 1.88 -1.85; Zr 1.64 -0.95 -1.85; Zr 1.64 -0.95 1.85; B -3.21 0.01 0.00; B -1.62 2.78 0.00; B -1.58 -2.80 0.00; B 1.64 2.78 0.00; B 1.61 -2.80 0.00; B 3.23 0.01 0.00"}}, "added, as an interstitial": {"solution energy, eV": {"r²SCAN": 9.28, "PBEsol": 9.68, "RPBE": 9.07, "optB86b-vdW": 9.36}, "agreement": "r²SCAN, PBEsol, RPBE and optB86b-vdW put it from 9.07 to 9.68 eV, a spread of 7% of r²SCAN's value.", "in r²SCAN": {"form": "The guest is on a site of B, 0.06 Å from its centre. Empty or shared site: B (1.8 Å from the guest). An atom of B (2.0 Å from the guest) lies off the sites, 1.48 Å from an atom of B. An atom of B (2.0 Å from the guest) lies off the sites, 1.48 Å from an atom of B.", "guest's nearest atoms' distances, Å": {"B": [2.04, 2.04, 2.07, 2.07], "Zr": [2.64, 2.64]}, "guest's moment, μB": 0.0, "relaxation volume, Å³": 30.1, "atoms around the guest (x y z from it, Å)": "B 1.27 -1.59 0.00; B 2.02 -0.31 0.00; B -0.01 2.07 0.00; B -1.80 -1.02 0.00; Zr -1.66 0.96 1.82; Zr -1.66 0.96 -1.82; Zr 1.59 1.05 1.89; Zr -0.11 -1.90 1.89; Zr -0.11 -1.90 -1.89; Zr 1.59 1.05 -1.89; B -1.63 2.82 0.00; B -3.26 0.00 0.00; B 1.57 2.87 0.00; B -1.70 -2.79 0.00; B 1.48 -3.10 0.00; B 3.42 0.26 0.00", "strain energy of the fixed cell, eV": 0.35}}}, "compared": {"Zr-rich": {"lowest of these sites": {"r²SCAN": "B site", "PBEsol": "B site", "RPBE": "B site", "optB86b-vdW": "B site"}, "each route's highest saddle over the guest on its lowest site, eV": {"as an interstitial": {"r²SCAN": 7.8, "PBEsol": 7.8, "RPBE": 7.47, "optB86b-vdW": 7.67}, "by Zr vacancies": {"r²SCAN": 10.09, "PBEsol": 10.38, "RPBE": 9.46, "optB86b-vdW": 10.02}}, "lowest of these routes": {"r²SCAN": "as an interstitial", "PBEsol": "as an interstitial", "RPBE": "as an interstitial", "optB86b-vdW": "as an interstitial"}}, "B-rich": {"lowest of these sites": {"r²SCAN": "Zr site", "PBEsol": "Zr site", "RPBE": "Zr site", "optB86b-vdW": "Zr site"}, "each route's highest saddle over the guest on its lowest site, eV": {"as an interstitial": {"r²SCAN": 10.44, "PBEsol": 10.95, "RPBE": 10.26, "optB86b-vdW": 10.6}, "by Zr vacancies": {"r²SCAN": 6.33, "PBEsol": 7.04, "RPBE": 6.27, "optB86b-vdW": 6.63}}, "lowest of these routes": {"r²SCAN": "by Zr vacancies", "PBEsol": "by Zr vacancies", "RPBE": "by Zr vacancies", "optB86b-vdW": "by Zr vacancies"}}}, "notes_on_the_results": {"doubts": ["The route as an interstitial has doubts, which its own record lists.", "The route by Zr vacancies has doubts, which its own record lists."]}, "run_times": ["r²SCAN relaxation of the perfect supercell, in our DFT code (192 atoms): 78 s on 16 vCPUs (AMD EPYC).", "r²SCAN single points at the full cutoff, on the fine mesh with a search for lower electronic states, and on the coarse mesh, in our DFT code, 8 runs (192 to 193 atoms): 40 to 50 s each on one H100.", "single points in PBEsol, RPBE, optB86b-vdW, in our DFT code, 4 runs (192 to 193 atoms): 11 to 42 s each on one H100.", "relaxations of a reference crystal or molecule in each functional, in our DFT code, 8 runs (2 to 36 atoms): 12 to 83 s each on 8 vCPUs (AMD EPYC, Intel Xeon).", "a search for single sites' forms with the learned potential PET-OMat-S 1.0, which only proposes structures, 2 runs (192 atoms): 180 to 188 s each on 4 vCPUs (AMD EPYC).", "r²SCAN relaxations of one site, in our DFT code, 2 runs (192 atoms): 321 to 326 s each on 8 vCPUs (AMD EPYC 9755).", "a search for forms and paths with the learned potential PET-OMat-S 1.0, which only proposes structures (193 atoms): 4,159 s on 8 vCPUs (Intel Xeon).", "a stretch of the search for the lowest path, which is many r²SCAN relaxations and elastic bands, in our DFT code, 2 runs (193 atoms): 528 to 1,885 s each on one H100.", "a search for forms and paths with the learned potential PET-MAD-S 1.6, which only proposes structures (193 atoms): 6,977 s on 8 vCPUs (AMD EPYC)."]}